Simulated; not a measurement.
{"material": "amorphous SiO₂/largely crystalline HfO₂ with an oxide layer of 50% Ce and 50% Yb, at 3.6×10¹⁴ cations/cm²", "family": "thinner and thicker dipole layers between amorphous silica and largely crystalline hafnia", "design": {"dopant": "Ce", "codopant": "Yb", "share": 50, "cations": 4}, "added_cations_1e14_per_cm2": {"Ce": 1.81, "Yb": 1.81}, "method": "Learned potentials made this structure. NEP89 quenched the two films, and PET-MAD relaxed them, and then, with every mass set to 25 u, melted the middle of the stack at 5000 K, held it at 3200 K for 4.5 ps, cooled it to 1400 K in 9 ps and then to 100 K, and relaxed it. r²SCAN in VASP at 420 eV (PAW, Γ point, dipole correction) then relaxed it for up to 12 steps, towards 0.12 eV/Å. Atoms tagged 0 stayed where the potentials put them, and those tagged 2 moved as one body. A threshold shift is the vacuum step of a blank, which is the same stack with a layer of HfO₂, less this stack's. The learned potential is poor for open 4f shells, so it melted Lu in place of Yb, and only the DFT relaxation tells the two apart. There Yb is trivalent, with its 4f electrons held in the core, so their levels are left out of the gap. Our DFT code has no PAW file of Eu, Gd or Yb with 4f in the core, so VASP calculated these cells. The undoped ones are our DFT code's. The blank's layer has as many cations as this one. What HSE06 adds to the blank is taken from a blank with eight. No cell was tested for whether bonds still join the silica to the hafnia.", "check_against_measurements": "At this dose the method failed its check. With La, Al and Y, mean shifts from the blank were 0.165 V off, where predicting no shift gives 0.166, though the three came out in the measured order. From the stack with no layer, which wasn't the check's zero, they were 0.05 V off. The measured values were interpolated or scaled from other doses, and the other elements and quantities are unchecked at this one. No measured shift was compared for Ce. No measured shift was compared for Yb.", "limits": "There is no silicon channel, gate metal or fixed charge, and the layer was put at the interface by hand. The potentials have no explicit long-range electrostatics. PET-MAD's energies favour large dipoles more than r²SCAN's do, so it probably exaggerates differences between layers. The slab's free faces can set its gap. The melt's height is fixed by an assumed volume for each oxide, which the added thickness mostly repeats.", "note": "This is one small glass. Its step scatters from glass to glass by 0.6 to 1.2 V, depending on the layer, so only the mean of many is a prediction. A state's shares are of its weight inside VASP's PAW spheres, and another division would give other shares.", "zero_of_the_shifts": "The blank only adds HfO₂ to HfO₂, which should shift nothing, yet its vacuum step lies 0.21 ± 0.05 V from that of the stack with no layer, for an unknown cause. So the zero of these shifts is unsure by about that much, and those from the blank were mostly more negative than the measured ones.", "threshold_shift_of_all_cells_V": {"mean": -0.228, "standard_error": 0.074, "cells": 122, "mean_from_the_stack_with_no_layer": -0.015}, "r2SCAN": {"vacuum_step_hafnia_less_silica_eV": -1.233, "slab_gap_eV": 1.733, "highest_filled_state_shares": {"Si": 0.0, "O": 0.89, "Hf": 0.1, "Yb": 0.0, "Ce": 0.01}, "lowest_empty_state_shares": {"Si": 0.0, "O": 0.02, "Hf": 0.0, "Yb": 0.0, "Ce": 0.98}, "threshold_shift_V": 0.166, "largest_force_left_eV_per_angstrom": 0.287, "dopants": {"Ce": {"effective_coordination_number": 5.41, "oxygen_bond_angstrom": 2.221, "share_of_its_oxygens_on_Si": 0.0, "share_of_its_oxygens_on_Hf": 1.0}, "Yb": {"effective_coordination_number": 4.57, "oxygen_bond_angstrom": 2.141, "share_of_its_oxygens_on_Si": 0.78, "share_of_its_oxygens_on_Hf": 0.56}}, "Si_O_Si_bridges": 39, "oxygens_on_one_Si": 19, "O_O_bonds": 0}, "structure_from_the_learned_potentials": {"cell_angstrom": [10.5, 10.5, 28.0], "elements": "Si Si Si O O Si O Si O O O O O Si O Si O Si O O O Si O O Si O O O O O Si Si Si O Si Si O Si O O O O Si O Si O O O O O Si Si O O O Si Si O O O Si O O Si O O O O O O O O Hf O O O Hf O O O O O O O O O O O Hf Hf O O O O Hf O Hf Hf Hf Hf Hf O O O O Hf O Hf O Hf Hf O O O O Hf O O Hf O Hf Hf Hf O O Hf Hf O Hf Hf O O O O Hf O O O O O O O O O O O Yb O Ce O O O Yb O Ce", "tags": "10000010011110101010001000001111110011000001101000111111111011110110100012221221221222211111122111212121121212221121112221122111221221211122122111111111111", "positions_angstrom": [[4.487, 5.496, 11.779], [4.351, 6.326, 8.9], [2.448, 8.462, 8.051], [2.838, 4.144, 6.211], [7.627, 9.33, 5.353], [5.653, 1.527, 7.8], [5.209, 0.662, 9.044], [7.677, 0.293, 6.047], [6.146, 0.677, 6.481], [4.27, 4.744, 15.085], [1.682, 8.427, 12.138], [4.197, 6.431, 10.506], [4.873, 10.29, 13.537], [7.079, 5.138, 6.153], [8.079, 3.217, 12.054], [1.261, 4.443, 6.46], [1.64, 5.787, 10.049], [0.442, 7.311, 6.401], [4.629, 9.088, 10.687], [1.574, 8.473, 6.667], [0.241, 3.421, 5.659], [9.214, 2.897, 5.976], [5.974, 4.902, 11.941], [8.537, 1.519, 5.316], [8.112, 7.9, 5.983], [5.745, 7.101, 8.741], [7.882, 7.853, 7.604], [10.353, 6.924, 7.852], [2.789, 2.113, 13.199], [8.555, 0.658, 12.506], [0.704, 8.711, 10.779], [7.898, 1.695, 11.419], [9.016, 6.391, 10.949], [9.678, 5.329, 9.906], [7.291, 6.694, 8.593], [4.309, 4.074, 6.889], [1.322, 7.393, 14.555], [1.212, 8.787, 13.755], [3.362, 9.729, 8.399], [4.557, 2.524, 7.201], [8.149, 4.062, 5.591], [8.451, 0.153, 7.465], [8.473, 1.536, 8.333], [9.99, 7.667, 11.105], [4.114, 10.268, 9.759], [7.405, 5.312, 7.745], [1.492, 8.362, 9.403], [3.285, 7.091, 7.965], [7.002, 2.208, 8.403], [9.685, 7.836, 5.549], [3.909, 7.756, 17.668], [7.398, 4.546, 12.674], [7.721, 6.846, 10.124], [4.036, 6.493, 13.025], [0.332, 1.51, 13.471], [9.573, 0.498, 13.757], [5.633, 3.781, 14.989], [8.712, 1.463, 9.989], [1.09, 3.306, 10.832], [4.376, 4.826, 8.324], [1.852, 4.632, 11.22], [2.491, 9.698, 14.099], [1.475, 5.305, 12.649], [0.425, 5.686, 8.929], [0.984, 4.418, 8.08], [3.373, 0.756, 10.891], [3.474, 4.256, 11.508], [9.368, 2.627, 7.573], [0.39, 10.254, 10.841], [7.318, 6.586, 5.418], [1.026, 5.926, 5.823], [5.529, 4.662, 5.963], [1.418, 9.847, 18.649], [3.814, 6.389, 20.861], [6.302, 1.142, 22.62], [3.815, 9.888, 20.863], [9.25, 1.018, 17.205], [6.344, 6.389, 20.663], [1.097, 6.385, 20.684], [9.043, 0.934, 15.174], [6.301, 4.64, 22.618], [3.502, 1.135, 22.681], [5.165, 6.574, 17.233], [8.742, 8.136, 22.684], [1.056, 4.635, 22.64], [6.302, 8.145, 22.613], [9.071, 2.882, 20.869], [0.037, 4.587, 18.989], [6.492, 10.04, 18.454], [4.158, 10.47, 15.527], [7.798, 1.107, 18.748], [7.638, 8.134, 18.765], [7.721, 4.597, 18.762], [6.344, 9.896, 20.659], [2.353, 6.386, 22.264], [8.062, 9.846, 17.001], [1.401, 2.598, 18.612], [2.399, 5.754, 14.305], [10.189, 1.133, 21.164], [1.611, 2.322, 14.882], [7.594, 9.887, 22.248], [5.034, 8.303, 18.872], [1.098, 9.887, 20.683], [0.387, 2.473, 16.818], [5.177, 4.586, 18.977], [2.353, 2.884, 22.264], [3.698, 8.803, 16.455], [10.186, 4.633, 21.166], [5.645, 0.102, 16.722], [7.594, 6.386, 22.251], [2.353, 9.886, 22.264], [9.071, 9.884, 20.867], [0.037, 8.045, 19.028], [2.499, 0.989, 18.605], [6.346, 2.885, 20.661], [6.622, 2.78, 18.528], [10.433, 1.102, 19.043], [0.24, 9.915, 17.042], [7.594, 2.883, 22.25], [3.502, 8.136, 22.68], [4.933, 4.638, 21.144], [4.118, 4.79, 17.266], [6.714, 6.382, 18.565], [1.098, 2.88, 20.682], [3.817, 2.887, 20.865], [1.34, 6.276, 18.541], [4.658, 1.5, 12.544], [2.556, 8.107, 18.677], [4.932, 8.14, 21.142], [4.934, 1.138, 21.144], [3.005, 1.513, 15.95], [1.057, 8.137, 22.641], [8.74, 4.633, 22.682], [2.497, 4.3, 18.335], [10.187, 8.136, 21.166], [6.986, 4.467, 14.283], [5.312, 1.245, 19.061], [2.856, 6.428, 17.056], [1.058, 1.138, 22.641], [8.744, 1.132, 22.682], [5.705, 3.51, 16.624], [9.072, 6.385, 20.872], [3.5, 4.637, 22.679], [8.157, 2.773, 16.995], [0.122, 6.321, 16.992], [1.552, 4.249, 15.203], [3.868, 8.639, 12.505], [10.24, 9.465, 13.816], [9.253, 4.548, 17.108], [5.369, 2.461, 14.13], [8.476, 5.741, 12.345], [7.967, 6.332, 16.87], [1.395, 1.443, 11.559], [6.294, 1.507, 11.416], [9.246, 8.152, 17.156]]}, "structure_after_r2SCAN": {"cell_angstrom": [10.5, 10.5, 28.0], "elements": "Si Si Si O O Si O Si O O O O O Si O Si O Si O O O Si O O Si O O O O O Si Si Si O Si Si O Si O O O O Si O Si O O O O O Si Si O O O Si Si O O O Si O O Si O O O O O O O O Hf O O O Hf O O O O O O O O O O O Hf Hf O O O O Hf O Hf Hf Hf Hf Hf O O O O Hf O Hf O Hf Hf O O O O Hf O O Hf O Hf Hf Hf O O Hf Hf O Hf Hf O O O O Hf O O O O O O O O O O O Yb O Ce O O O Yb O Ce", "tags": "10000010011110101010001000001111110011000001101000111111111011110110100012221221221222211111122111212121121212221121112221122111221221211122122111111111111", "positions_angstrom": [[4.494, 5.272, 11.693], [4.351, 6.326, 8.9], [2.448, 8.462, 8.051], [2.838, 4.144, 6.211], [7.627, 9.33, 5.353], [5.653, 1.527, 7.8], [5.343, 0.495, 8.942], [7.677, 0.293, 6.047], [6.146, 0.677, 6.481], [4.409, 4.181, 14.82], [1.808, 8.225, 12.098], [4.229, 6.416, 10.548], [4.926, 9.847, 13.516], [7.079, 5.138, 6.153], [8.121, 3.034, 11.864], [1.261, 4.443, 6.46], [1.596, 5.765, 10.071], [0.442, 7.311, 6.401], [4.628, 9.166, 10.766], [1.574, 8.473, 6.667], [0.241, 3.421, 5.659], [9.214, 2.897, 5.976], [5.998, 4.699, 11.756], [8.537, 1.519, 5.316], [8.112, 7.9, 5.983], [5.745, 7.101, 8.741], [7.882, 7.853, 7.604], [10.353, 6.924, 7.852], [3.002, 1.761, 13.029], [8.676, 0.448, 12.346], [0.775, 8.586, 10.798], [7.98, 1.489, 11.314], [9.022, 6.333, 10.909], [9.629, 5.289, 9.825], [7.291, 6.694, 8.593], [4.309, 4.074, 6.889], [1.439, 7.14, 14.511], [1.302, 8.53, 13.722], [3.362, 9.729, 8.399], [4.557, 2.524, 7.201], [8.149, 4.062, 5.591], [8.451, 0.153, 7.465], [8.473, 1.536, 8.333], [10.036, 7.57, 11.104], [4.164, 10.259, 9.693], [7.405, 5.312, 7.745], [1.517, 8.294, 9.391], [3.285, 7.091, 7.965], [7.002, 2.208, 8.403], [9.685, 7.836, 5.549], [4.128, 7.087, 17.342], [7.435, 4.351, 12.477], [7.726, 6.857, 10.124], [4.096, 6.142, 13.046], [0.473, 1.206, 13.381], [9.704, 0.18, 13.551], [5.818, 3.325, 14.696], [8.818, 1.339, 9.911], [0.971, 3.272, 10.834], [4.376, 4.826, 8.324], [1.802, 4.565, 11.206], [2.478, 9.542, 14.162], [1.55, 5.166, 12.681], [0.411, 5.679, 8.919], [0.984, 4.418, 8.08], [3.449, 0.864, 10.656], [3.43, 4.129, 11.302], [9.368, 2.627, 7.573], [0.498, 10.131, 10.885], [7.318, 6.586, 5.418], [1.026, 5.926, 5.823], [5.529, 4.662, 5.963], [1.61, 9.033, 18.268], [4.066, 5.633, 20.468], [6.553, 0.387, 22.228], [4.066, 9.133, 20.47], [9.449, 0.28, 16.921], [6.596, 5.634, 20.271], [1.349, 5.629, 20.292], [9.08, 0.442, 14.966], [6.552, 3.885, 22.225], [3.754, 0.379, 22.288], [5.281, 5.844, 17.004], [8.993, 7.381, 22.291], [1.308, 3.88, 22.248], [6.553, 7.39, 22.221], [9.323, 2.126, 20.476], [0.242, 3.874, 18.624], [6.739, 9.302, 18.107], [4.262, 10.032, 15.481], [8.031, 0.368, 18.445], [7.869, 7.366, 18.38], [7.955, 3.875, 18.439], [6.595, 9.14, 20.267], [2.605, 5.63, 21.871], [8.283, 9.12, 16.674], [1.718, 1.784, 18.235], [2.508, 5.434, 14.385], [10.44, 0.378, 20.771], [1.893, 1.872, 14.72], [7.846, 9.131, 21.856], [5.26, 7.682, 18.499], [1.35, 9.131, 20.29], [0.622, 1.743, 16.507], [5.393, 3.813, 18.623], [2.605, 2.129, 21.871], [3.89, 8.19, 16.174], [10.438, 3.878, 20.774], [5.9, -0.506, 16.414], [7.846, 5.631, 21.858], [2.605, 9.13, 21.872], [9.322, 9.129, 20.474], [0.265, 7.298, 18.633], [2.748, 0.123, 18.092], [6.598, 2.129, 20.268], [6.829, 2.059, 18.176], [10.732, 0.354, 18.683], [0.421, 9.188, 16.68], [7.846, 2.128, 21.857], [3.753, 7.38, 22.287], [5.184, 3.883, 20.752], [4.278, 4.046, 16.939], [6.95, 5.616, 18.19], [1.35, 2.125, 20.289], [4.068, 2.132, 20.472], [1.534, 5.517, 18.167], [4.801, 0.998, 12.39], [2.791, 7.292, 18.357], [5.183, 7.384, 20.75], [5.186, 0.383, 20.751], [3.409, 1.337, 15.857], [1.309, 7.382, 22.248], [8.992, 3.878, 22.289], [2.677, 3.6, 18.026], [10.439, 7.381, 20.773], [7.081, 4.182, 14.072], [5.539, 0.516, 18.7], [2.996, 5.712, 16.569], [1.31, 0.382, 22.248], [8.996, 0.377, 22.29], [5.976, 2.969, 16.294], [9.323, 5.63, 20.479], [3.752, 3.882, 22.286], [8.372, 2.054, 16.761], [0.31, 5.585, 16.621], [1.692, 3.764, 15.004], [3.963, 8.239, 12.437], [10.309, 9.131, 13.589], [9.477, 3.8, 16.76], [5.656, 2.038, 13.789], [8.481, 5.594, 12.256], [8.151, 5.569, 16.51], [1.506, 1.389, 11.437], [6.408, 1.171, 11.264], [9.441, 7.391, 16.728]]}, "run_times": ["melt and quench of 2 cells with the learned potential PET-MAD, 64 runs (155 atoms): 1,972 to 4,486 s each on 4 vCPUs (AMD EPYC, Intel Xeon).", "r²SCAN relaxation in VASP, 128 runs (155 atoms): 1,279 to 12,850 s each on 16 vCPUs (AMD EPYC, Intel Xeon).", "HSE06 single point in VASP, 4 runs (155 atoms): 1,274 to 2,523 s each on 16 vCPUs (AMD EPYC, Intel Xeon)."]}